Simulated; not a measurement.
{"step": "N2* → 2 N*", "face": "CoSi₂(111)", "about": "Part of a network of reactions for the thermal atomic layer deposition of CoSi2 on itself. The slab was cut from the crystal at rev-vdW-DF2's lattice (a = 5.349 Å), and is 10.7 Å thick, with its lowest 50% of atoms held and Si outermost. In rev-vdW-DF2 it had the lowest surface energy of 18 endings of 9 low-index faces that aren't polar, each in its smallest cell, at chemical potentials midway between those of the film's equilibria with its two neighbouring solids. In rev-vdW-DF2's tests of this slab with Cl, CO and an adatom, a finer k-mesh than the energies' moved an energy of adsorption by up to 0.02 eV (1.6%), a wider cell (where the site was the same) by 0.01 eV (1.2%), and more held layers by 0.09 eV (7.5%), where the percentages are of those energies' mean size.", "method": "Plane-wave PAW DFT in our DFT code. rev-vdW-DF2 made the structures and vibrations, from starts that learned potentials proposed, and r²SCAN+rVV10, optB88-vdW and RPBE are single points on those structures. optB88-vdW is close kin to rev-vdW-DF2, so their agreement shows little, and RPBE has no dispersion, so it binds large fragments too weakly. A star marks what is adsorbed. Each fragment is alone in its cell on a clean face, where a film that grows is crowded and rough. Energies are electronic, with no zero-point energy unless they say so. The slab is Co36Si72, with its lowest 54 atoms held, in a cell of 1.12 nm² by 27.5 Å, with a dipole correction. Its k-mesh is 2×2 shifted for structures and 3×3 shifted for energies, which are extrapolated from a Gaussian smearing of 0.2 eV. Each energy had a search for lower electronic states. rev-vdW-DF2's also tested for a magnet, and the other methods have spin only where it found one. Wavenumbers are with the slab held still, so by the reduced mass the stretch of a bond to one of its atoms is too low, by up to about half where that atom is much the lighter. Reactants and products are each at their lowest found, and apart, from runs that aren't among those timed here. Free molecules and solids were relaxed in rev-vdW-DF2 too, in cells and meshes of their own, and each method has one cutoff for them and the slab. Atoms count as bonded within 1.22 times the sum of their covalent radii plus 0.1 Å, and hollows of different stacking aren't told apart.", "search": "The learned potential PET-MAD began 18 scans and 40 guesses with the bonds half made, and refined the lowest, which it also tried at 24 other places. Another learned potential climbed from 32 copies of the lowest tops. DFT tried 2 of the lowest paths, and a lower one may exist. Moves between sites and conformers are taken to be faster than the step. One calculator jumped between all these structures, which is the likely cause of any warning on its trajectory's energy.", "known_errors": ["Against 15 barriers of small molecules on Ru, Rh, Ir and NiAl, derived from measurements (three are those of functionals that match molecular beams, one of them RPBE), the mean absolute error was 0.41 eV (46% of the mean size) in rev-vdW-DF2, 0.50 (55%) in r²SCAN+rVV10, 0.35 (39%) in optB88-vdW and 0.16 (18%) in RPBE. On average rev-vdW-DF2 put the 7 from the gas 0.56 eV (77%) too low, the 5 splittings on the surface 0.29 eV (31%) too low and the 3 recombinations 0.28 eV (22%) too high. In rev-vdW-DF2, 29 differences between them of over 0.2 eV (0.87 on average) were 58% off, and 86% had the right sign. So rev-vdW-DF2 missed our pass mark (0.2 eV and 25%, with differences under 50% off and 85% right in sign). RPBE met it. Trends between faces are barely tested. No measured case had a halogen, a precursor or a large ligand, or was on Mo or a silicide.", "A random 162 steps were searched again on PET-MAD alone, about three times as hard and from another seed. In rev-vdW-DF2 its top was over 0.1 eV lower (about 14% of a typical barrier) in 24, and that much higher in 11. Only 10 of the lower ones were converged saddles that lead to the products, and those were at most 0.5 eV lower.", "As a test of the program alone, VASP made r²SCAN+rVV10 single points on the same structures for 1099 steps of smaller fragments without spin. Its barriers differed from our DFT code's by a mean 0.004 eV (0.6% of their mean size), and by at most 0.03."], "outcome": "The top is a saddle that was converged on DFT's forces, with a negative curvature along its mode. DFT relaxations from its two sides gave the structures before and after it. Those could stop at 0.05 eV/Å, so either may be a shelf and no true minimum.", "top_above_the_reactants_eV": {"rev-vdW-DF2": 2.15, "r²SCAN+rVV10": 2.14, "optB88-vdW": 2.13, "RPBE": 2.96, "range": "0.83 eV, 35% of their mean size (0.02 eV without RPBE)"}, "top_above_the_free_molecule_eV": {"rev-vdW-DF2": 2.05, "r²SCAN+rVV10": 2.04, "optB88-vdW": 2.0, "RPBE": 3.0, "range": "1.00 eV, 44% of their mean size (0.05 eV without RPBE)", "signs": "agree"}, "reaction_energy_eV": {"rev-vdW-DF2": 0.89, "r²SCAN+rVV10": 0.64, "optB88-vdW": 0.89, "RPBE": 1.88, "range": "1.24 eV, 115% of their mean size (0.25 eV without RPBE)", "signs": "agree"}, "rates": {"about": "By transition-state theory, at kT/h over the highest in free energy of the top and the two sides, with no tunnelling, diffusion or count of equivalent paths. Where two fragments meet, a constant is per site, and is to be multiplied by both coverages. The adsorbate's atoms vibrate harmonically on a rigid slab, with imaginary modes and those under 50 cm⁻¹ raised to that, which understates the entropy of what is loosely bound.", "°C": [200, 300, 400], "forward": {"rev-vdW-DF2_zero_point_change_to_the_top_eV": -0.01, "rev-vdW-DF2_prefactor_over_the_top_at_300_°C_per_s": "2.2e+09", "log10_rate_constant_per_s": {"rev-vdW-DF2": [-13.3, -9.5, -6.7], "r²SCAN+rVV10": [-13.2, -9.4, -6.7], "optB88-vdW": [-13.2, -9.3, -6.6], "RPBE": [-22.0, -16.6, -12.8], "range": [8.8, 7.3, 6.2], "range_without_RPBE": [0.1, 0.2, 0.1]}}, "backward": {"rev-vdW-DF2_zero_point_change_to_the_top_eV": -0.04, "rev-vdW-DF2_prefactor_over_the_top_at_300_°C_per_s": "7.8e+12", "log10_rate_constant_per_s": {"rev-vdW-DF2": [-0.1, 2.2, 3.8], "r²SCAN+rVV10": [-2.7, 0.1, 2.0], "optB88-vdW": [0.0, 2.3, 3.9], "RPBE": [1.8, 3.8, 5.2], "range": [4.5, 3.7, 3.2], "range_without_RPBE": [2.7, 2.2, 1.9]}}, "from_the_gas": {"about": "Of an ideal gas that is trapped at every collision, and then either leaves or takes this step, on 15 sites a nm².", "collisions_per_site_and_s_at_10_Pa": [15000.0, 14000.0, 13000.0], "log10_chance_per_collision": {"rev-vdW-DF2": [-25.7, -21.8, -19.1], "r²SCAN+rVV10": [-25.5, -21.7, -19.0], "optB88-vdW": [-25.2, -21.4, -18.7], "RPBE": [-35.7, -30.1, -26.1], "range": [10.5, 8.7, 7.4], "range_without_RPBE": [0.5, 0.4, 0.4]}}}, "in_rev-vdW-DF2": {"apart": {"N2*": "no bond to the slab", "N*": "N to 2 Co and 2 Si"}, "along_the_path": {"before": {"eV_against_the_top_on_the_structures_mesh": -0.54, "parting_N1–N2_Å": 1.41, "bonded": "N to 1 Co and 1 Si; N to 2 Co and 2 Si"}, "top": {"eV_against_the_top_on_the_structures_mesh": 0.0, "parting_N1–N2_Å": 2.04, "bonded": "N to 1 Co and 1 Si; N to 2 Co and 2 Si"}, "after": {"eV_against_the_top_on_the_structures_mesh": -0.2, "parting_N1–N2_Å": 2.77, "bonded": "N to 1 Co and 1 Si; N to 2 Co and 2 Si"}}, "at_the_top": {"bonds_to_the_slab_Å": {"N1–Si(s)": [1.74], "N1–Co(s)": [1.83], "N2–Si(s)": [1.74, 1.8], "N2–Co(s)": [1.98, 2.02]}, "bader_charge_e": -2.88, "bader_charges_e": {"N1": -1.17, "N2": -1.71}, "work_function_eV": {"clean": 5.15, "with_it": 5.14}, "d_band_centre_of_the_bonded_atoms_when_clean_eV": -1.26, "largest_move_of_a_slab_atom_Å": 0.77, "wavenumbers_cm-1": "248i 257 446 452 603 730", "structure_Å": "N1 0.00 0.00 0.97; N2 -0.09 1.74 -0.10; Co(s) 0.98 0.14 -0.57; Si(s) -1.25 -0.93 0.20; Si(s) -1.19 1.28 -1.44; Co(s) -1.05 3.46 -0.55; Si(s) 0.97 2.99 0.47"}}, "notes": ["No barrier was sought between the gas and its adsorbed state."], "notes_on_the_results": {"doubts": ["N* moves an atom of the slab by 0.81 Å, so it doesn't simply lie on the face as that was cut.", "The top moves an atom of the slab by 0.77 Å, so it doesn't simply lie on the face as that was cut."]}, "run_times": ["a search for a fragment's poses with the learned potential PET-MAD (110 atoms): 277 s on 16 vCPUs (AMD EPYC).", "a search for a step's saddles with the learned potential PET-MAD (110 atoms): 2,920 s on 16 vCPUs (AMD EPYC).", "rev-vdW-DF2 search for a saddle and its ends in our DFT code, with the learned potential PET-MAD choosing the steps (110 atoms): 630 s on 16 vCPUs (AMD EPYC).", "rev-vdW-DF2 relaxation of a slab in our DFT code (108 atoms): 32 s on 16 vCPUs (AMD EPYC).", "rev-vdW-DF2 single point on a slab in our DFT code, with a search for lower electronic states, 3 runs (108 to 110 atoms): 19 to 460 s each on 16 vCPUs (AMD EPYC).", "r²SCAN+rVV10 single point on a slab in our DFT code, with a search for lower electronic states, 2 runs (108 to 110 atoms): 115 to 227 s each on 16 vCPUs (AMD EPYC).", "optB88-vdW single point on a slab in our DFT code, with a search for lower electronic states, 2 runs (108 to 110 atoms): 45 to 75 s each on 16 vCPUs (AMD EPYC).", "RPBE single point on a slab in our DFT code, with a search for lower electronic states, 2 runs (108 to 110 atoms): 34 to 50 s each on 16 vCPUs (AMD EPYC, Intel Xeon).", "searches for saddles and their ends with a learned potential, and not DFT (110 atoms): 10 s on one shared H100.", "rev-vdW-DF2 force constants of an adsorbate by finite differences in our DFT code (110 atoms): 287 s on 16 vCPUs (AMD EPYC)."]}